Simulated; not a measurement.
{"material": "amorphous Hf₅₀Si₃₀Zr₁₃La₇ oxide", "family": "amorphous high-κ oxides", "design": {"base": "Hf", "second": "La", "second_percent": 7, "third": "Zr", "third_percent": 13, "fourth": "Si", "fourth_percent": 30, "nitrogen": 0}, "nominal_atomic_percent": {"Hf": 16.86, "La": 2.36, "O": 66.27, "Si": 10.12, "Zr": 4.38}, "method": "One cell of this glass, which learned potentials quenched from the melt and DFT then relaxed. One cell's values scatter about the glass's. Springs kept the hot anions from pairing. So fast a quench leaves more disorder than a real glass has, and the composition may really crystallise or unmix. VASP then calculated the cells in r²SCAN+rVV10 at one k-point, without spin. A cell counts as relaxed if no force is over 0.15 eV/Å. A learned potential proposes how the ions follow a strain or a field, and directions in which it slides are pinned. That can leave one cell's modulus a fifth too high. The moduli are Voigt's averages, an upper bound. Neighbours are counted within 1.32 times the cation's usual distance to its three nearest anions, and their means are over the cations. The mean bond length averages each kind of bond's median. The formation energy is from the elements' crystals and molecules, whose runs had their own cutoff and k-meshes, with no correction. The electrons' responses are plain r²SCAN's. The spectrum is of independent electrons on a finer mesh, with the empty bands raised by HSE06's shift. Tauc's line is fitted where α is 30,000 to 200,000 per cm, and no gap is given where it ends well below the cells' lowest transitions. The index is at 633 nm, from ε∞ in a finite field, with that spectrum's dispersion.", "check_against_measurements": {"summary": "Against measurements on dense films and bulk glasses of oxides and oxynitrides, this method's mean error, and its root-mean-square error in a change, were: density 1% low and 5% (45 cases); Young's modulus 18% low and 21% (29 cases); index 1% high and 3% (34 cases); dielectric constant κ 3% low and 37% (76 cases); Tauc gap 13% low and 23% (31 cases, and 1 with no value). Over amorphous materials of all sorts, they were 1% high and 2% for 50 bond lengths, and 1% high and 13% for 53 coordination numbers. No formation energy or thermal conductivity was compared.", "properties": {"density": {"bar": "met", "least_change_taken_as_resolved": "12%"}, "Young's modulus": {"bar": "missed, with an error in a change of 21% (23% among films), against a bar of 11% and 64% for predicting no change", "least_change_taken_as_resolved": "26%"}, "refractive index": {"bar": "missed, with an error in a change of 4.1% among films, against a bar of 3.5% and 19% for predicting no change", "least_change_taken_as_resolved": "7%"}, "dielectric constant κ": {"bar": "missed, with an error in a change of 37% (45% among films), against a bar of 15% and 90% for predicting no change", "least_change_taken_as_resolved": "57%"}, "Tauc gap": {"bar": "missed, with an error in a change of 23%, against a bar of 9% and 39% for predicting no change", "least_change_taken_as_resolved": "26%"}, "mean bond length": {"bar": "missed, with an error in a change of 2.7% among films, against a bar of 2% and 22% for predicting no change", "least_change_taken_as_resolved": "4%"}, "mean coordination number": {"bar": "missed, with an error in a change of 13% (15% among films), against a bar of 10% and 69% for predicting no change", "least_change_taken_as_resolved": "17%"}}}, "atoms_in_the_cell": {"Hf": 17, "La": 2, "O": 65, "Si": 10, "Zr": 4}, "density_g_per_cm3": 6.602, "youngs_modulus_gpa": 119.971, "mean_coordination": 5.818, "mean_bond_length_angstrom": 2.07, "formation_energy_ev_per_atom": -3.456, "static_dielectric_constant": 13.699, "refractive_index": 1.927, "tauc_gap_ev": 5.769, "bulk_modulus_gpa": 101.413, "shear_modulus_gpa": 46.043, "electronic_dielectric_constant": 3.624, "hse06_gap_between_levels_at_gamma_ev": 5.468, "failures": [], "structure_from_the_learned_potential": {"cubic_cell_side_angstrom": 10.812, "positions_angstrom": {"Hf": [[6.849, 9.521, 6.806], [9.04, 7.559, 5.944], [0.787, 3.486, 1.413], [8.557, 0.853, 8.176], [1.193, 2.541, 7.575], [6.546, 3.03, 9.268], [8.701, 5.04, 4.102], [7.219, 2.359, 5.574], [7.955, 2.795, 1.663], [6.239, 5.687, 6.759], [6.693, 0.008, 0.01], [1.65, 3.955, 4.353], [3.774, 0.33, 8.928], [6.527, 8.329, 3.599], [4.668, 7.796, 9.459], [3.028, 6.303, 6.359], [0.351, 9.604, 3.778]], "La": [[0.907, 9.33, 7.506], [3.473, 9.052, 1.822]], "O": [[3.13, 10.574, 7.048], [2.193, 5.904, 4.473], [8.354, 4.99, 1.981], [4.797, 5.793, 5.332], [5.71, 4.983, 2.191], [1.761, 2.365, 2.969], [0.207, 4.191, 8.059], [3.851, 3.695, 4.123], [1.667, 7.594, 0.851], [2.915, 8.281, 6.076], [5.315, 2.892, 6.327], [6.066, 4.725, 8.431], [9.617, 6.694, 7.97], [6.663, 7.458, 9.742], [2.024, 10.77, 9.864], [4.431, 6.593, 7.787], [5.369, 1.374, 9.549], [7.906, 1.461, 10.014], [7.833, 9.123, 5.055], [2.71, 3.882, 6.349], [9.885, 6.844, 2.611], [1.218, 6.493, 7.107], [9.914, 5.906, 5.366], [10.722, 0.174, 0.55], [4.614, 6.839, 0.38], [9.833, 2.777, 1.225], [9.835, 9.408, 2.39], [9.106, 9.39, 7.522], [7.26, 7.426, 7.145], [0.041, 4.459, 3.334], [8.75, 6.605, 10.809], [10.677, 1.242, 8.879], [5.91, 10.053, 2.384], [0.069, 5.313, 0.909], [6.172, 1.348, 4.133], [7.098, 3.967, 0.105], [9.078, 1.479, 6.089], [4.783, 9.777, 10.47], [7.846, 2.704, 7.82], [1.698, 8.197, 3.234], [7.485, 4.42, 5.735], [2.422, 4.892, 2.197], [7.55, 6.705, 4.509], [1.403, 2.344, 10.739], [2.586, 8.189, 9.273], [0.928, 6.131, 9.566], [8.27, 0.642, 1.644], [10.677, 8.695, 5.455], [4.96, 9.262, 7.842], [2.155, 10.547, 3.483], [0.68, 0.713, 6.55], [4.023, 0.987, 2.577], [2.877, 2.038, 8.367], [3.129, 1.608, 5.104], [6.919, 0.64, 6.794], [5.246, 9.407, 5.381], [10.544, 0.709, 4.021], [7.266, 10.029, 8.903], [0.396, 2.901, 5.564], [8.14, 3.047, 3.707], [10.799, 8.531, 9.644], [6.125, 1.643, 1.391], [4.628, 7.598, 3.246], [8.462, 9.528, 0.132], [7.07, 7.558, 1.915]], "Si": [[2.757, 1.207, 3.552], [0.773, 0.943, 10.247], [10.529, 1.4, 5.427], [9.377, 10.368, 1.211], [3.929, 2.979, 5.592], [9.455, 5.99, 1.292], [0.192, 5.8, 8.158], [1.279, 7.616, 10.097], [5.646, 0.838, 2.73], [4.03, 9.373, 6.447]], "Zr": [[8.574, 8.162, 9.302], [1.075, 6.458, 2.59], [6.58, 6.109, 0.668], [4.246, 5.546, 3.23]]}}, "structure_relaxed_by_dft": {"cubic_cell_side_angstrom": 10.792, "positions_angstrom": {"Hf": [[6.827, 9.506, 6.791], [9.031, 7.548, 5.927], [0.792, 3.483, 1.4], [8.549, 0.838, 8.161], [1.179, 2.535, 7.563], [6.539, 3.024, 9.236], [8.706, 5.031, 4.094], [7.222, 2.371, 5.575], [7.94, 2.795, 1.659], [6.23, 5.688, 6.748], [6.662, 0.009, 0.001], [1.648, 3.938, 4.347], [3.767, 0.327, 8.903], [6.53, 8.307, 3.589], [4.652, 7.774, 9.444], [3.028, 6.278, 6.337], [0.346, 9.585, 3.775]], "La": [[0.917, 9.297, 7.5], [3.472, 9.035, 1.833]], "O": [[3.114, 10.56, 7.021], [2.189, 5.891, 4.459], [8.338, 4.977, 1.977], [4.796, 5.783, 5.308], [5.725, 4.945, 2.193], [1.763, 2.362, 2.948], [0.173, 4.177, 8.038], [3.854, 3.69, 4.118], [1.657, 7.583, 0.865], [2.903, 8.258, 6.06], [5.311, 2.906, 6.346], [6.082, 4.746, 8.437], [9.598, 6.7, 7.942], [6.641, 7.441, 9.72], [2.012, 10.733, 9.828], [4.436, 6.58, 7.758], [5.365, 1.358, 9.528], [7.887, 1.457, 9.989], [7.824, 9.112, 5.041], [2.704, 3.899, 6.349], [9.852, 6.825, 2.636], [1.225, 6.476, 7.105], [9.923, 5.899, 5.357], [10.7, 0.172, 0.555], [4.589, 6.821, 0.389], [9.819, 2.778, 1.205], [9.808, 9.376, 2.385], [9.087, 9.406, 7.511], [7.25, 7.424, 7.131], [0.041, 4.441, 3.323], [8.736, 6.599, 10.785], [10.653, 1.24, 8.863], [5.921, 10.036, 2.384], [0.069, 5.315, 0.923], [6.15, 1.362, 4.142], [7.1, 3.959, 0.094], [9.061, 1.471, 6.081], [4.761, 9.748, 10.452], [7.836, 2.701, 7.789], [1.692, 8.183, 3.249], [7.486, 4.424, 5.734], [2.422, 4.879, 2.19], [7.547, 6.694, 4.5], [1.416, 2.332, 10.709], [2.577, 8.157, 9.257], [0.907, 6.111, 9.559], [8.252, 0.654, 1.656], [10.66, 8.688, 5.456], [4.936, 9.243, 7.824], [2.14, 10.53, 3.485], [0.676, 0.706, 6.537], [4.02, 0.968, 2.581], [2.877, 2.03, 8.331], [3.1, 1.631, 5.101], [6.906, 0.645, 6.786], [5.236, 9.386, 5.358], [10.522, 0.712, 3.998], [7.235, 9.996, 8.881], [0.393, 2.897, 5.558], [8.148, 3.037, 3.712], [10.77, 8.517, 9.638], [6.11, 1.652, 1.388], [4.631, 7.583, 3.233], [8.433, 9.527, 0.13], [7.062, 7.528, 1.901]], "Si": [[2.751, 1.208, 3.547], [0.771, 0.933, 10.227], [10.508, 1.396, 5.41], [9.35, 10.354, 1.218], [3.928, 2.989, 5.599], [9.432, 5.987, 1.296], [0.18, 5.788, 8.14], [1.268, 7.596, 10.092], [5.647, 0.842, 2.734], [4.013, 9.356, 6.421]], "Zr": [[8.547, 8.158, 9.285], [1.067, 6.44, 2.606], [6.57, 6.079, 0.653], [4.245, 5.527, 3.204]]}}, "run_times": ["melt and quench on the learned potential PET-MAD-S 1.6 (with VASP's single points, to correct its pressure), 6 runs (98 to 101 atoms): 8,227 to 9,980 s each on 4 vCPUs (AMD EPYC).", "r²SCAN+rVV10 relaxation in VASP, 6 runs (98 to 101 atoms): 385 to 4,914 s each on 16 vCPUs (AMD EPYC, Intel Xeon).", "r²SCAN response to a field in VASP, 4 runs (98 to 101 atoms): 2,502 to 3,749 s each on 16 vCPUs (AMD EPYC).", "r²SCAN+rVV10 force constants in VASP, 4 runs (98 to 101 atoms): 456 to 1,008 s each on 16 vCPUs (AMD EPYC, Intel Xeon).", "r²SCAN+rVV10 elastic constants in VASP, 6 runs (98 to 101 atoms): 918 to 4,408 s each on 16 vCPUs (AMD EPYC).", "HSE06 levels in VASP, 4 runs (98 to 101 atoms): 261 to 571 s each on 16 vCPUs (AMD EPYC).", "r²SCAN optical spectrum in VASP, 4 runs (98 to 101 atoms): 551 to 1,232 s each on 16 vCPUs (AMD EPYC, Intel Xeon)."]}